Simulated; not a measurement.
{"property": "adsorption energy", "adsorbate": "MeSH", "adsorbate_name": "methanethiol", "adsorbate_formula": "CH4S", "surface": "bare anatase TiO₂(101)", "series": ["Adsorption of H2S and the thiols, RSH, on bare anatase TiO₂(101), changing the group R", "Adsorption of MeSH on bare oxides, changing the oxide"], "definition": "The energy of the slab with one adsorbate, less those of the relaxed clean slab and the free adsorbate, so that a negative one means binding. It has no zero-point, thermal or spin–orbit term.", "method": "Plane-wave PAW DFT, with a dipole correction and Gaussian smearing of 0.01 eV, extrapolated to none. r²SCAN+rVV10 relaxed the slabs at a cutoff of 570 eV with the Γ point. rev-vdW-DF2, RPBE-D3, HSE06-D3 and ωB97M-V are self-consistent single points on those structures, at 510 eV (570 for ωB97M-V). D3 is the dftd3 library's, with zero damping for RPBE and Becke–Johnson damping for HSE06. The free adsorbate is in a box, at Γ. The DFT code's cutoffs are the middle of a smooth edge, and its single points have its search for lower electronic states. The slab's runs have no spin, and that with the adsorbate was tested for a magnetic state.", "slab": "The slab was cut from the bulk crystal, with 4 corrugated layers, of which the lowest is held. Its back is bare and relaxed. Its cell has 96 O and 48 Ti, and one adsorbate on one side, which is 0.86 per nm².", "search": "The learned potential PET-MAD with D3 proposed poses from 80 starts and 48 further moves. DFT took a few steps in 10 trials, and went on to relax 4. The search was for the whole molecule, and didn't look for its reactions, whose products may lie much lower. Starts were put in contact, so a barrier may lie between the gas and a structure here.", "known_errors": "Against 25 measured energies of small molecules on bare MgO, TiO₂ and ZnO, r²SCAN+rVV10 passed our check. It missed them by 0.12 eV on average (20% of their mean), always binding too strongly, and changes between like cases by 0.08 eV (23%). The other methods' errors in the energies were 9% in rev-vdW-DF2, 17% in RPBE-D3, 24% in HSE06-D3 and 19% in ωB97M-V. None of those adsorbates had S, so this case counts as unchecked. In 76 adsorptions of molecules on silicon and, less often, its oxide and nitride, mostly weak ones, the mean differences from our values corrected to CCSD(T) were 8% (0.05 eV) for r²SCAN+rVV10, 10% for rev-vdW-DF2, 12% for ωB97M-V, 15% for RPBE-D3 and 17% for HSE06-D3. In 70 random cases, two searches that were at least as thorough as this one differed by over 0.05 eV in five (by up to 1.2 eV, or about 50%), and in a sixth only one of them found a minimum with the molecule whole. So a lower structure is missed in a few per cent or more. In 25 cases, 1.3 to 2 times the area moved the energy by 0.02 eV on average (1%), and 0.19 at most. In 27 cases on nine crystalline faces, a slab half as thick again moved it by 0.01 eV on average (1%) and 0.08 at most, but on rutile TiO₂(110) the thickness moved it by up to 0.3 eV (12%).", "adsorption_energy_eV": {"r²SCAN+rVV10": -0.96, "rev-vdW-DF2": -0.85, "RPBE-D3": -0.82, "HSE06-D3": -1.03, "ωB97M-V": -0.94}, "agreement": "The 5 functionals agree on the sign. They span 0.21 eV, or 22% of r²SCAN+rVV10's value.", "log10_of_the_desorption_rate_per_s": {"about": "Only an estimate, which takes the binding energy for the barrier. Its prefactor of 1e15 per second is assumed, and could be off by two or three powers of ten. Each 0.1 eV of error in the energy is about another, and r²SCAN+rVV10 mostly binds too strongly, so the true rate is probably higher, and may lie outside the range. A reaction may come first.", "150 °C": {"r²SCAN+rVV10": 4, "range_over_the_functionals": [3, 5]}, "300 °C": {"r²SCAN+rVV10": 7, "range_over_the_functionals": [6, 8]}}, "in_r²SCAN+rVV10": {"geometry": {"about": "A bond here is a distance within 0.4 Å of the sum of two covalent radii, or 0.3 Å with H.", "binding": "Its S is bonded to 1 Ti of the surface.", "bonds_to_the_surface": {"adsorbate S (which had bonds to 1 C and 1 H) to surface Ti (which had bonds to 5 O)": {"ang": [2.7], "bond_index_ICOBI": [0.32]}}, "height_of_its_lowest_S_over_the_outermost_O_ang": 1.75, "its_most_changed_bonds_free_and_adsorbed_ang": {"S–H": [[1.342, 1.348]], "C–H": [[1.088, 1.087], [1.088, 1.089], [1.087, 1.087]], "S–C": [[1.813, 1.813]]}, "angles_free_and_adsorbed_deg": {"at its bonded S": [[97.0], [98.2]]}, "largest_move_in_the_slab_but_for_H_ang": {"Ti": 0.12}, "shortest_distance_to_its_periodic_images_ang": 8.25}, "parts_of_the_energy_eV": {"straining_the_slab": 0.14, "straining_the_adsorbate": 0.02, "joining_the_two_in_those_shapes": -1.12}, "rVV10's_term_within_the_whole_eV": -0.24, "bader_charges_e": {"net_on_the_adsorbate's_atoms": 0.11, "at_its_closest_bonds_before_and_after": {"adsorbate S (which had bonds to 1 C and 1 H)": [0.02, -0.03], "surface Ti (which had bonds to 5 O)": [2.29, 2.3]}}, "dipole_of_the_free_adsorbate_debye": 1.59, "shift_of_the_vacuum_level_on_adsorption_eV": -0.55, "vibrations": {"about": "Harmonic and unscaled. The slab is fixed but for atoms bonded to the adsorbate (unless 6.5 or more times as heavy as their partner), so some modes are partly the slab's. The zero-point change is with all of it fixed. The adsorbed list has only modes with over 12% of their kinetic energy on the adsorbate. Modes against the surface are rough, and those under 100 cm⁻¹ aren't listed.", "free_per_cm": [3139, 3135, 3045, 2685, 1483, 1469, 1348, 1098, 976, 801, 710, 241], "adsorbed_per_cm": [3152, 3145, 3046, 2645, 1476, 1462, 1341, 1079, 985, 810, 710, 498, 203, 179, 140], "change_of_zero_point_energy_on_adsorption_eV": 0.06}, "structure": {"about": "In Å, from the slab's nearest atom, with z along the outward normal.", "cell_ang": [[11.325, 0.0, 0.0], [0.0, 10.247, 0.0], [0.0, 0.0, 34.0]], "adsorbate": ["C -3.48 2.48 2.37", "S -1.77 2.48 1.77", "H -4.08 1.82 1.75", "H -3.51 2.17 3.41", "H -3.84 3.51 2.28", "H -1.68 1.18 1.45"], "nearest_atoms_of_the_slab": ["O 0.00 0.00 0.00", "O -3.72 0.01 0.00", "Ti -1.86 3.49 -0.74", "O -3.76 3.00 -0.67", "O -1.86 1.57 -1.44", "O 0.05 3.00 -0.65", "O -1.88 5.14 0.06", "Ti -3.74 1.17 -1.44", "O -5.62 5.10 0.02", "Ti 0.03 1.17 -1.44", "Ti -5.64 3.50 -0.87", "O -5.64 1.54 -1.41", "O -1.86 -2.11 -0.63"]}}, "orbital_levels_from_the_vacuum_eV": {"about": "A thin slab's edges differ from a thick crystal's, and may be those of either face. An empty level within 1.2 eV of the vacuum is left out.", "r²SCAN+rVV10": {"clean_slab_over_the_whole_zone": {"highest_filled": -7.73, "lowest_empty": -4.96}, "free_adsorbate": {"highest_filled": -5.79}, "clean_slab_on_the_mesh": {"highest_filled": -7.85, "lowest_empty": -4.96}, "with_the_adsorbate_on_the_mesh": {"highest_filled": -6.91, "lowest_empty": -4.42, "shares_of_those_on_the_adsorbate": [0.77, 0.0]}}, "HSE06": {"clean_slab_over_the_whole_zone": {"highest_filled": -8.46, "lowest_empty": -4.55}, "free_adsorbate": {"highest_filled": -6.43}, "clean_slab_on_the_mesh": {"highest_filled": -8.58, "lowest_empty": -4.55}, "with_the_adsorbate_on_the_mesh": {"highest_filled": -7.5, "lowest_empty": -4.01, "shares_of_those_on_the_adsorbate": [0.79, 0.0]}}}, "runs_below": "They are those on the slab with its adsorbate, and any that ran out of memory. The references' had like inputs, and are left out with their warnings. The first steps were stopped after six on purpose, which the DFT code can call a failure.", "run_times": ["search for poses with the learned potential PET-MAD-S 1.6.0 and D3 (150 atoms): 1,522 s on 16 vCPUs (AMD EPYC).", "r²SCAN+rVV10 first steps from several poses in the DFT code, 3 runs (150 atoms): 470 to 690 s each on 8 vCPUs (Intel Xeon).", "r²SCAN+rVV10 relaxation, 4 runs (150 atoms): 41 to 564 s each on 8 vCPUs (AMD EPYC, Intel Xeon).", "r²SCAN+rVV10 forces at displaced structures, for vibrations, in the DFT code (150 atoms): 2,819 s on 8 vCPUs (Intel Xeon).", "run in the DFT code that needed more memory, 3 runs: 182 to 877 s each on 8 vCPUs (AMD EPYC).", "r²SCAN+rVV10 single point, 2 runs (150 atoms): 271 to 342 s each on 16 vCPUs (Intel Xeon).", "rev-vdW-DF2 and RPBE single points (150 atoms): 191 s on 8 vCPUs (Intel Xeon).", "HSE06 single point (150 atoms): 1,243 s on 8 vCPUs (Intel Xeon).", "ωB97M-V single point (150 atoms): 1,379 s on 16 vCPUs (Intel Xeon)."]}